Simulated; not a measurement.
{"formula": "Ba3W2O9", "space_group": "R-3c", "property": "lattice thermal conductivity", "of": {"temperature_K": 600}, "method": {"name": "the phonons' Boltzmann equation with three-phonon, four-phonon and isotope scattering, and wave-like tunnelling between branches, on forces from r²SCAN", "program": "The DFT code, phono3py 4.13 and FourPhonon 1.3, with our own scripts for the force constants", "known_error": "In our tests near 300 K, some in PBEsol, crystals that were too anharmonic for this method or had imaginary modes came out at 0.3 to 4 times the measured value."}, "notes": ["Wavevectors q are in the reciprocal axes of the conventional cell.", "The values leave out spin–orbit coupling.", "The remaining notes are on the crystal's structure and ground state.", "In a wide-gap oxide of Ti, V, Nb, Ta, Mo or W, the gap in r²SCAN is typically 0 to 15% below the measured edge of absorption, by our tests."], "caution": "Some of these results are doubtful; see the notes after them.", "values": {"conductivity_W_per_m_K": null}, "structure": {"cell": {"a": 10.159, "c": 13.996}, "sites": [["Ba", "18e", 0.3291, 0, 0.25], ["W", "12c", 0, 0, 0.145], ["O", "18e", 0.8549, 0, 0.25], ["O", "36f", -0.0014, 0.1604, 0.0896]], "relaxed_in": "r²SCAN", "starting_structure": "a measured one from the Crystallography Open Database"}, "ground_state": {"method": "r²SCAN", "program": "dft", "energy_above_hull_meV_per_atom": 0, "magnetic_order": "none"}, "notes_on_the_results": {"notes": ["The conductivity isn't settled, since at 600 K the calculated widths of its phonons are on average 8.3% of their frequencies, and we trust this perturbation theory only up to 8%. The fitted force constants give no imaginary phonon.", "The solution itself came to 1.01 W/(m K), as a mean over directions. That and the figures below may be far off, and count as no values. In our tests, crystals that were too anharmonic mostly came out at 0.4 to 0.9 times their measured conductivities, but CuI at 4 times. The force constants were fitted to the forces in 50 randomly displaced supercells, with Born charges found by perturbation theory with r²SCAN.", "By direction, the solution came to 0.96 W/(m K) in the plane of a and b, and 1.12 along c.", "The heat capacity is 2.59 MJ/(m³ K). In displacements as large as classical thermal motion's, the cubic forces are 21% of the harmonic ones. The strongest bonds set that figure, which says little of a loosely held atom. Over all the modes, most of which carry little heat, the phonons' widths are on average 8.3% of their frequencies. Four-phonon collisions make 19% of the scattering of those that carry the heat.", "Half of the heat is carried by phonons below 40 cm⁻¹, and nine tenths below 335, in a spectrum that reaches 865 and whose widest gap runs from 619 to 734. Half is carried by free paths of over 3.5 nm, in modes that hold 1.2% of the heat capacity. Half is carried by phonons that are faster than 2.2 km/s, and half by those that live longer than 1.6 ps. These medians follow whichever modes still carry the heat, so more scattering can raise them.", "By frequency, in steps of 100 cm⁻¹ from zero, the shares of the heat are 73, 13, 3, 4, 1, 2, 0 and 4%, with 1% above 800. By branch, counted from the lowest at each wavevector, the first 6 carry 17, 23, 17, 1, 2 and 3%, and the other 78 together 38%.", "These are the 8 modes with the largest shares of the heat on this mesh of 225 wavevectors, each with its number of equivalent wavevectors, its frequency, speed and lifetime, and their joint share: branch 3 at q = (1/5, 0, 0), ×6, 34 cm⁻¹, 4.4 km/s, 5.6 ps, 9.2%; branch 2 at q = (1/5, 0, 0), ×6, 19 cm⁻¹, 2.5 km/s, 14 ps, 7.3%; branch 2 at q = (1/5, 0, 1/3), ×6, 28 cm⁻¹, 2.3 km/s, 5.6 ps, 2.4%; branch 2 at q = (0, 1/5, 1/3), ×6, 28 cm⁻¹, 2.4 km/s, 5.0 ps, 2.1%; branch 3 at q = (0, 1/5, 1/3), ×6, 39 cm⁻¹, 3.3 km/s, 2.5 ps, 2.1%; branch 1 at q = (1/5, 0, 1/3), ×6, 22 cm⁻¹, 2.2 km/s, 5.0 ps, 1.9%; branch 3 at q = (0, 0, 1/3), ×2, 32 cm⁻¹, 3.7 km/s, 3.9 ps, 1.8%; branch 1 at q = (0, 1/5, 1/3), ×6, 21 cm⁻¹, 2.2 km/s, 4.4 ps, 1.7%. The modes nearest Γ also stand for the longer waves that the mesh misses, so their shares, and those of the lowest frequencies, depend on the mesh. The four-phonon rates are sampled at random, so the lifetime and share of a mode that is scattered mostly that way can be far off.", "It would be 15% higher without four-phonon scattering, the same with one isotope of each element, and the same by relaxation times, which treat every collision as resisting the flow. Tunnelling between modes gives 47% of it, or 0.47 W/(m K), which is left out of the shares of the heat above. Tunnelling isn't calculated again for any figure in grains, with one isotope or without four-phonon scattering. Our own correction for the longest sound waves, which phono3py's mesh samples poorly, gives 7% of the conductivity. In grains of 100 nm, whose walls scatter every phonon, it is 0.97 W/(m K), or 96% as much.", "At 600 K its phonons are strongly damped. Heat then also shifts their frequencies, which is left out, and can change the value by a third or more.", "A separate calculation of its harmonic spectrum, by frozen waves, found no imaginary mode at its own wavevectors."]}, "run_times": {"this_property": ["Drawing of randomly displaced supercells: 2 s on 4 vCPUs (AMD EPYC).", "r²SCAN single point, 54 runs: from 23 s (84 atoms, 4 k-points) to 1.9 min (140 atoms, 4 k-points) on 16 vCPUs, summing to 47 min.", "r²SCAN DFPT permittivity and Born charges with their ground state (28 atoms, 3×3×3 k-mesh, 4×4×4 k-mesh for the field's response in a reduced basis): 2.9 min on 16 vCPUs (Intel Xeon).", "phono3py and FourPhonon, phonon Boltzmann transport with three-phonon scattering and randomly sampled four-phonon processes, after a fit of force constants to given forces (28 atoms, 225 three-phonon q-points): 2.4 min on 16 vCPUs (AMD EPYC).", "Together these used 14 vCPU-hours."]}}